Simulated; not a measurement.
{"formula": "Y4PSe3", "space_group": "Cmmm", "property": "electric field gradients and quadrupole couplings", "method": {"name": "r²SCAN", "program": "dft", "known_error": "In our tests on 74 crystals, 83 quadrupole couplings of various elements lay typically 10% from the measured ones, and within 25% four times in five, though small ones can be far off."}, "notes": ["The gradients are for atoms at rest. Vzz is the tensor's principal value of largest size. A site's number counts its element's sites in the structure's order."], "caution": "Some of these results are doubtful; see the notes after them.", "values": {"sites": {"Y1": {"Vzz_1e21_V_per_m2": 2.52, "asymmetry": 0.13}, "Y2": {"Vzz_1e21_V_per_m2": -2.75, "asymmetry": 0.1}, "P": {"Vzz_1e21_V_per_m2": 0.32, "asymmetry": 0.46, "Vzz_axis": "along a"}, "Se1": {"Vzz_1e21_V_per_m2": 0.95, "asymmetry": 0.74}, "Se2": {"Vzz_1e21_V_per_m2": -0.88, "asymmetry": 0.62}}}, "structure": {"cell": {"a": 8.19, "b": 11.502, "c": 4.034}, "sites": [["Y", "4g", 0.27, 0, 0], ["Y", "4j", 0, 0.2624, 0.5], ["P", "2c", 0.5, 0, 0.5], ["Se", "2d", 0, 0, 0.5], ["Se", "4e", 0.25, 0.25, 0]], "relaxed_in": "r²SCAN", "starting_structure": "a calculated one from the Alexandria database"}, "ground_state": {"method": "r²SCAN", "program": "dft", "energy_above_hull_meV_per_atom": 0, "magnetic_order": "none"}, "notes_on_the_results": {"notes": ["At P, a coarser mesh of k-points changes the gradient by 7%.", "By Löwdin's projections, P's p orbital along the axis of Vzz holds 1.35 electrons, and the two across it 1.34 each on average. These counts move charge from anions to cations, so they compare only between sites with like neighbours, and to about 0.03 electron. In our tests an imbalance of under 0.2 electron followed the gradient poorly.", "At Y1, Y2, Se1 and Se2, a coarser mesh of k-points may change the gradient by up to a quarter, or by 0.04 × 10²¹ V/m² where it is small.", "The remaining notes are on the crystal's structure and ground state.", "Learned potentials relaxed some other structures of this formula and put them higher, and DFT didn't calculate them, so one may still be lower."]}, "run_times": {"this_property": ["r²SCAN single point with electric field gradients, 2 runs (8 atoms): 10 s (960 k-points) and 20 s (2,000 k-points) on 16 vCPUs (AMD EPYC).", "r²SCAN single point (8 atoms, 432 k-points): 31 s on 4 vCPUs (AMD EPYC).", "Together these used 10 vCPU-minutes."]}}